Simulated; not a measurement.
{"formula": "Sc2Ir", "space_group": "Pnma", "property": "Mössbauer parameters", "of": {"nucleus": "193Ir"}, "method": {"name": "r²SCAN", "program": "dft", "known_error": "These runs use's own PAW data, which differ from the ground state's."}, "notes": ["Spin–orbit coupling is left out, which can move the gradients at and beside Ir. In our tests it moved some heavy elements' by next to nothing, and Bi's in Bi₂Se₃ by over half."], "values": {"sites": {"Ir": {"isomer_shift_mm_per_s": 2.71, "quadrupole_splitting_mm_per_s": -2.51, "Vzz_1e21_V_per_m2": -16.2, "asymmetry": 0.14, "Vzz_axis": "at 60° to its shortest bond (to Sc)"}}}, "structure": {"cell": {"a": 6.796, "b": 4.197, "c": 8.39}, "sites": [["Sc", "4c", 0.0097, 0.25, 0.1629], ["Sc", "4c", 0.1454, 0.25, 0.5751], ["Ir", "4c", 0.2446, 0.25, 0.8987]], "relaxed_in": "r²SCAN", "starting_structure": "a calculated one from the Alexandria database"}, "ground_state": {"method": "r²SCAN", "program": "dft", "energy_above_hull_meV_per_atom": 25, "magnetic_order": "none"}, "notes_on_the_results": {"notes": ["The parameters are for atoms at rest. Velocities are for the γ ray of 73 keV. The splitting has the sign of eQVzz, for the ground level's tabulated quadrupole moment Q of +751 mb (Stone, IAEA, INDC(NDS)-0833, 2021).", "By Löwdin's projections in the DFT code, Ir's d orbitals hold 8.22 electrons, and dxy + dx²−y² − (dxz + dyz)/2 − dz² is 0.00, with z along the axis of Vzz. These counts move charge from anions to cations, so they compare only between sites with like neighbours, and to about 0.03 electron. A positive imbalance makes Vzz more positive, but uneven p orbitals, which aren't counted, often outweigh it.", "The isomer shift is against Ir metal, from the density at the nucleus by a straight line that is fitted to the measured shifts of 7 sites. So few sites make the known error itself unsure, and five of them are complex ions, which we calculated in salts of our own choice."]}, "run_times": {"this_property": ["r²SCAN single point with electric field gradients (12 atoms, 770 k-points): 4.7 min on 4 vCPUs (Intel Xeon).", "r²SCAN single point with electric field gradients on a coarser k-mesh as a check (12 atoms, 360 k-points): 31 s on 4 vCPUs (Intel Xeon).", "r²SCAN single point (12 atoms, 360 k-points): 55 s on 4 vCPUs (Intel Xeon).", "Together these used 24 vCPU-minutes."]}}